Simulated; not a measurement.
{"formula": "La4RhAl", "space_group": "F-43m", "property": "magnetic moments under pressure", "method": {"name": "r²SCAN, from cells of slightly less and more volume with the shape and atoms relaxed, at 0 K", "program": "dft", "known_error": "In our tests of r²SCAN on three strongly magnetic metals, the net moment's fall with pressure was within 12% of the measured one in two of them, but three times too small in YFe₂, and in 29 crystals whose d ln m/d ln V was 1 or more, another meta-GGA found no magnetic order in half, and typically differed by a factor of two in the rest."}, "caution": "The crystal's structure or ground state is in some doubt; see the notes after the results.", "structure": {"cell": {"a": 14.119}, "sites": [["La", "16e", 0.0994, 0.0994, 0.0994], ["La", "24f", 0.3133, 0, 0], ["La", "24g", 0.5538, 0.25, 0.25], ["Rh", "16e", 0.8899, 0.8899, 0.8899], ["Al", "16e", 0.3225, 0.3225, 0.3225]], "relaxed_in": "r²SCAN", "starting_structure": "a calculated one from the Alexandria database"}, "values": {"log_moment_slope_with_log_volume": -0.19, "hydrostatic_bulk_modulus_GPa": 49.2}, "ground_state": {"method": "r²SCAN", "program": "dft", "energy_above_hull_meV_per_atom": 7, "magnetic_order": "ferromagnetic"}, "notes_on_the_results": {"notes": ["With 2% less and more volume (steps of 0.02 in ln V), and the shape and atoms relaxed, in the same magnetic order, the pressure changes by +1.02 and −0.95 GPa, which is a bulk modulus of 49.2 GPa.", "The integral of the spin density's size, which is 0.15 μB per atom, changes by +0.19% when squeezed and by −0.56% when stretched, so d ln m/d ln V is −0.19. The net moment changes by +0.032 and −0.031 μB per formula unit.", "The remaining notes are on the crystal's structure and ground state.", "DFT often gives a metal weak moments that the real one lacks, so this one's may not be real."]}, "run_times": {"this_property": ["r²SCAN relaxation in a fixed cell, 3 runs (24 atoms, 5×5×5 k-mesh, spin-polarised, 4 steps): 3.0 to 3.5 min each on 16 vCPUs (AMD EPYC), summing to 9.7 min."]}}